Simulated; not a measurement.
{"formula": "SrSnTa2O7", "space_group": "I-4m2", "property": "infrared spectrum", "method": {"name": "r²SCAN, from the harmonic vibrations at Γ and the Born charges", "program": "dft", "known_error": "In our tests of r²SCAN on 200 measured infrared and Raman lines of 41 crystals, half of the frequencies were within 1.6% and nine in ten within 7%, soft ones worst, but no intensity was compared with a measurement."}, "notes": ["By symmetry, the optical modes are 4A1, seen in Raman spectra alone; and 6B2 + 10E, seen in both Raman and infrared spectra.", "Only a few kinds of bond are examined in naming a mode's motion, so it may also stretch others.", "The lines are at their harmonic, transverse frequencies, and a negative one is imaginary. Stability away from Γ wasn't calculated. Intensities are areas, averaged over directions and for a mole of the formula as it's written. A relative one has the largest as 100, and is null where symmetry forbids the line. Brackets give the direction of the field that is absorbed. Only the main shares of the kinetic energy are given.", "The values leave out spin–orbit coupling."], "caution": "Some of these results are doubtful; see the notes after them.", "values": {"infrared_active_lines": 16, "strongest_line_cm-1": null, "as_calculated_for_the_unstable_structure": {"strongest_line_cm-1": 136, "its_intensity_km_per_mol": 7220, "total_intensity_km_per_mol": 19356, "highest_polar_longitudinal_frequency_cm-1": 771, "lines": [{"frequency_cm-1": -63, "symmetry": "E (⊥ c)", "relative_intensity": 12, "raman_active": true, "kinetic_energy": "O 86%"}, {"frequency_cm-1": 56, "symmetry": "E (⊥ c)", "relative_intensity": 3, "raman_active": true, "kinetic_energy": "Sn 49%, Ta 45%"}, {"frequency_cm-1": 83, "symmetry": "E (⊥ c)", "relative_intensity": 7, "raman_active": true, "kinetic_energy": "Ta 63%, Sn 18%, O 16%"}, {"frequency_cm-1": 104, "symmetry": "B2 (∥ c)", "relative_intensity": 11, "raman_active": true, "kinetic_energy": "Sn 69%, O 22%"}, {"frequency_cm-1": 124, "symmetry": "E (⊥ c)", "relative_intensity": 0, "raman_active": true, "kinetic_energy": "Sr 80%, Ta 19%"}, {"frequency_cm-1": 136, "symmetry": "E (⊥ c)", "relative_intensity": 100, "raman_active": true, "kinetic_energy": "O 84%"}, {"frequency_cm-1": 145, "symmetry": "A1", "relative_intensity": null, "raman_active": true, "kinetic_energy": "Ta 80%, O 20%"}, {"frequency_cm-1": 162, "symmetry": "B2 (∥ c)", "relative_intensity": 1, "raman_active": true, "kinetic_energy": "Sr 77%, Ta 17%"}, {"frequency_cm-1": 194, "symmetry": "E (⊥ c)", "relative_intensity": 4, "raman_active": true, "kinetic_energy": "O 98%"}, {"frequency_cm-1": 225, "symmetry": "E (⊥ c)", "relative_intensity": 0, "raman_active": true, "kinetic_energy": "O 98%"}, {"frequency_cm-1": 257, "symmetry": "A1", "relative_intensity": null, "raman_active": true, "kinetic_energy": "O 99%"}, {"frequency_cm-1": 268, "symmetry": "B2 (∥ c)", "relative_intensity": 14, "raman_active": true, "kinetic_energy": "O 80%"}, {"frequency_cm-1": 299, "symmetry": "E (⊥ c)", "relative_intensity": 0, "raman_active": true, "kinetic_energy": "O 100%"}, {"frequency_cm-1": 305, "symmetry": "B2 (∥ c)", "relative_intensity": 28, "raman_active": true, "kinetic_energy": "O 79%, Ta 15%"}, {"frequency_cm-1": 426, "symmetry": "A1", "relative_intensity": null, "raman_active": true, "kinetic_energy": "O 88%"}, {"frequency_cm-1": 522, "symmetry": "B2 (∥ c)", "relative_intensity": 29, "raman_active": true, "kinetic_energy": "O 99%", "motion": "stretches Ta–O"}, {"frequency_cm-1": 559, "symmetry": "E (⊥ c)", "relative_intensity": 3, "raman_active": true, "kinetic_energy": "O 100%", "motion": "stretches Ta–O"}, {"frequency_cm-1": 582, "symmetry": "E (⊥ c)", "relative_intensity": 55, "raman_active": true, "kinetic_energy": "O 100%", "motion": "stretches Ta–O"}, {"frequency_cm-1": 746, "symmetry": "A1", "relative_intensity": null, "raman_active": true, "kinetic_energy": "O 93%", "motion": "stretches Ta–O"}, {"frequency_cm-1": 753, "symmetry": "B2 (∥ c)", "relative_intensity": 0, "raman_active": true, "kinetic_energy": "O 99%", "motion": "stretches Ta–O"}]}}, "structure": {"cell": {"a": 3.952, "c": 20.946}, "sites": [["Sr", "2a", 0, 0, 0], ["Sn", "2c", 0, 0.5, 0.25], ["Ta", "4e", 0, 0, 0.4007], ["O", "2b", 0, 0, 0.5], ["O", "4e", 0, 0, 0.3099], ["O", "4f", 0, 0.5, 0.0915], ["O", "4f", 0, 0.5, 0.5879]], "relaxed_in": "r²SCAN", "starting_structure": "a calculated one from the Alexandria database"}, "ground_state": {"method": "r²SCAN", "program": "dft", "energy_above_hull_meV_per_atom": 126, "magnetic_order": "none"}, "notes_on_the_results": {"notes": ["No line or strength counts as a value, since the structure is unstable.", "The Born charges, as means over directions and each element's atoms, are 2.54 for Sr, 3.03 for Sn, 7.98 for Ta and −3.08 for O. A line's dipole needn't follow from the mean Born charges, since their principal values run from −6.23 to −0.46 for O.", "An imaginary frequency means that in r²SCAN the crystal would distort along that vibration. Moving the atoms along the vibration at 63i cm⁻¹ would lower the space group to Cm or C2, or further, depending on how its components are combined.", "The remaining notes are on the crystal's structure and ground state.", "At its size, the gap in r²SCAN is typically 20 to 40% too narrow, by our tests, and can be under half the real one."]}, "run_times": {"this_property": ["r²SCAN DFPT Γ-point phonons, permittivity and Born charges with their ground state (11 atoms, 100 k-points, further k-points of its own for the field's response): 43 s on 16 vCPUs (Intel Xeon)."]}}